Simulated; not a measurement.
{"formula": "LiMgAl3H12", "space_group": "P2_1/c", "property": "band gap under pressure", "method": {"name": "r²SCAN, from cells of slightly less and more volume with the shape and atoms relaxed, at 0 K", "program": "dft", "known_error": "In our tests of r²SCAN on nine mostly stiff crystals without moments, the gap's dE/d ln V was on average 1.0 eV from the measured one and its dE/dP 7 meV per GPa, though a soft crystal's error per GPa can be many times that."}, "notes": ["The remaining notes are on the crystal's structure and ground state.", "The gap in r²SCAN is typically 20 to 30% too narrow, by our tests."], "structure": {"cell": {"a": 8.278, "b": 8.741, "c": 14.019, "beta": 124.71}, "sites": [["Li", "4e", 0.1305, 0.0281, 0.3806], ["Mg", "4e", 0.3707, 0.0308, 0.1168], ["Al", "4e", 0.0411, 0.7485, 0.0034], ["Al", "4e", 0.2354, 0.1313, 0.8452], ["Al", "4e", 0.4765, 0.6226, 0.8608], ["H", "4e", -0.0014, 0.6253, 0.9072], ["H", "4e", 0.0507, 0.6867, 0.1146], ["H", "4e", 0.0422, 0.0271, 0.7841], ["H", "4e", 0.1261, 0.1204, 0.0623], ["H", "4e", 0.2098, 0.1883, 0.323], ["H", "4e", 0.2452, 0.661, 0.5463], ["H", "4e", 0.2986, 0.073, 0.5461], ["H", "4e", 0.3409, 0.624, 0.9088], ["H", "4e", 0.3609, 0.1039, 0.9856], ["H", "4e", 0.3786, 0.5066, 0.7513], ["H", "4e", 0.3839, 0.0709, 0.8123], ["H", "4e", 0.4786, 0.7123, 0.3078]], "relaxed_in": "r²SCAN", "starting_structure": "a calculated one from the Materials Project"}, "values": {"gap_slope_with_pressure_meV_per_GPa": -140, "gap_slope_with_log_volume_eV": 1.51, "least_direct_gap_slope_with_log_volume_eV": 1.74, "hydrostatic_bulk_modulus_GPa": 10.8}, "ground_state": {"method": "r²SCAN", "program": "dft", "energy_above_hull_meV_per_atom": 39, "band_gap_eV": 5.56, "magnetic_order": "none"}, "notes_on_the_results": {"notes": ["With 2% less and more volume (steps of 0.02 in ln V), and the shape and atoms relaxed, the pressure changes by +0.22 and −0.21 GPa, which is a bulk modulus of 10.8 GPa. Each 1% of volume changes a by 0.38%, b by 0.10% and c by 0.55%, and the angles too.", "The r²SCAN gap changes by −31 meV when squeezed and by +30 meV when stretched, so dE/d ln V is 1.51 eV and dE/dP is −139.9 meV per GPa.", "The least direct gap changes by −35 meV when squeezed and by +34 meV when stretched, so its dE/d ln V is 1.74 eV and its dE/dP is −161.4 meV per GPa."]}, "run_times": {"this_property": ["r²SCAN relaxation in a fixed cell, 7 runs (68 atoms, 54 k-points): from 27 s (2 steps) to 56 s (4 steps) on 16 vCPUs (AMD EPYC), summing to 4.5 min.", "r²SCAN single point with band energies, 3 runs (68 atoms, 12 k-points, bands at 26 k-points): 13 to 16 s each on 16 vCPUs (AMD EPYC), summing to 43 s.", "Together these used 84 vCPU-minutes."]}}